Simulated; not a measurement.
{"formula": "Zr2Rh2BiAs", "space_group": "Pm", "property": "orbital make-up of the electronic states", "method": {"name": "r²SCAN, with Löwdin's projections of the states", "program": "our DFT code", "known_error": "In our tests on 61 crystals, our DFT code and VASP agreed within 0.05 eV on a centre and 1 point on a share nine times in ten, but another choice of orbitals often changes a share by 10 to 60% of itself, and typically moves a centre by 0.1 eV, or by 0.3 for an early metal's d and 0.7 for a metal's p."}, "notes": ["Our DFT code projects the states on free atoms' orbitals, made orthogonal by Löwdin's method, and our own script averages over energy, so counts and shares are approximate.", "A shell's centre is the mean energy of the middle 80% of its filled states, over all its element's atoms, and its marks are the means around their 10% and 90% points. Its count includes its share of the bonds, so a formally empty shell has one too.", "Energies are from the valence-band top, and states are counted down to −12 eV, or −17 for Zr 4d, Bi 6s, Bi 6p, As 4s and As 4p. A shell may have gaps between its marks, so its centre is a mean and needn't be a level. Weight in a distant band can pull a mark far out, and the centre too.", "The shares of the highest filled and the lowest empty state are means over any states that are degenerate with them. Those within 0.3 eV can differ, since a flatter band nearby can outweigh that state.", "The rest of the states lies in shells that aren't named, such as most elements' outer s, or in no orbital, as between the atoms. Most metals' empty p shells aren't projected on, so their neighbours' counts and shares take in part of that weight.", "These states are calculated without spin–orbit coupling, which would split Bi 6p."], "caution": "The crystal's structure or ground state is in some doubt; see the notes after the results.", "structure": {"cell": {"a": 10.814, "b": 4.41, "c": 10.842, "beta": 109.53}, "sites": [["Zr", "1a", 0, 0, 0], ["Zr", "1a", 0.2402, 0, 0.7539], ["Zr", "1a", 0.4913, 0, 0.5083], ["Zr", "1a", 0.7482, 0, 0.2711], ["Zr", "1b", 0.1204, 0.5, 0.3944], ["Zr", "1b", 0.373, 0.5, 0.1342], ["Zr", "1b", 0.6124, 0.5, 0.8761], ["Zr", "1b", 0.8742, 0.5, 0.6318], ["Rh", "1a", 0.0007, 0, 0.7545], ["Rh", "1a", 0.2414, 0, 0.5148], ["Rh", "1a", 0.504, 0, 0.2682], ["Rh", "1a", 0.744, 0, 0.0067], ["Rh", "1b", 0.1227, 0.5, 0.1222], ["Rh", "1b", 0.3607, 0.5, 0.8744], ["Rh", "1b", 0.6098, 0.5, 0.6241], ["Rh", "1b", 0.873, 0.5, 0.3948], ["Bi", "1a", 0.2439, 0, 0.2596], ["Bi", "1a", 0.4941, 0, 0.0092], ["Bi", "1a", 0.7444, 0, 0.755], ["Bi", "1b", 0.8719, 0.5, 0.1353], ["As", "1a", 0.9955, 0, 0.5107], ["As", "1b", 0.121, 0.5, 0.8798], ["As", "1b", 0.3673, 0.5, 0.6329], ["As", "1b", 0.6204, 0.5, 0.3866]], "relaxed_in": "r²SCAN", "starting_structure": "a calculated one from the Open Quantum Materials Database"}, "values": {"filled_shells": {"Zr 4d": {"electrons_per_atom": 2.9, "centre_eV": -2.25, "lower_mark_eV": -5.6, "upper_mark_eV": -0.6}, "Rh 4d": {"electrons_per_atom": 8.4, "centre_eV": -2.76, "lower_mark_eV": -4.4, "upper_mark_eV": -1.3}, "Bi 6s": {"electrons_per_atom": 1.6, "centre_eV": -11.53, "lower_mark_eV": -11.9, "upper_mark_eV": -8.4}, "Bi 6p": {"electrons_per_atom": 3.6, "centre_eV": -3.24, "lower_mark_eV": -5.1, "upper_mark_eV": -0.8}, "As 4s": {"electrons_per_atom": 1.6, "centre_eV": -11.36, "lower_mark_eV": -11.7, "upper_mark_eV": -8.4}, "As 4p": {"electrons_per_atom": 3.7, "centre_eV": -3.5, "lower_mark_eV": -5.1, "upper_mark_eV": -0.9}}, "shares_within_0.3_eV_of_the_valence_band_top_percent": {"Zr 4d": 72, "Bi 6p": 11, "Rh 4d": 7, "As 4p": 4, "the rest": 5}, "shares_within_0.3_eV_of_the_conduction_band_bottom_percent": {"Zr 4d": 46, "Rh 4d": 30, "As 4p": 7, "Bi 6p": 6, "As 4s": 3, "Bi 6s": 1, "the rest": 7}, "shares_of_the_highest_filled_state_percent": {"Zr 4d": 83, "Bi 6p": 9, "As 4p": 2, "Rh 4d": 1, "the rest": 5}, "shares_of_the_lowest_empty_state_percent": {"Rh 4d": 33, "Zr 4d": 33, "Bi 6p": 10, "As 4s": 8, "As 4p": 3, "Bi 6s": 2, "the rest": 12}}, "ground_state": {"method": "r²SCAN", "program": "our DFT code", "energy_above_hull_meV_per_atom": 35, "magnetic_order": "none"}, "notes_on_the_results": {"notes": ["The remaining notes are on the crystal's structure and ground state.", "Spin–orbit coupling narrows the gap in r²SCAN little, if at all. In our tests on such compounds of Pb, Bi or Po, that gap was typically 20 to 30% narrower than HSE06's, which may itself be too wide."]}, "run_times": {"this_property": ["Our DFT code, r²SCAN single point with density of states (24 atoms, 54 k-points, 468-point k-mesh for the density of states): 2.3 min on 16 vCPUs (AMD EPYC)."]}}